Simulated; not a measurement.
{"formula": "C5H8AgBrN2", "space_group": "C2/c", "property": "Bader charges", "method": {"name": "r²SCAN+rVV10, with Bader's analysis of the density", "program": "our DFT code", "known_error": "In our tests on over 100 crystals, our DFT code's and VASP's mean charges of an element differed by 0.01 e in the median, and by about 0.3 e at most, in perchlorates, where our DFT code's match a calculation with all the electrons."}, "notes": ["Sites are numbered by element in the order of the structure's list, and are given only where an element's atoms differ by 0.05 e or more.", "A Bader charge is not an oxidation state: in a salt it's usually smaller, and in an alloy it also counts how the atoms share the space.", "Our own script averages the atoms' charges, and gives any maximum of the density on a bond between two like atoms of a non-metal or metalloid to those atoms.", "The remaining notes are on the crystal's structure and ground state.", "r²SCAN+rVV10 puts Cu's and Ag's filled d levels too high, so such a compound's gap is typically 0.6 to 1.1 eV too narrow, and can close."], "values": {"mean_charges_e": {"Ag": 0.48, "C": 0.44, "N": -1.31, "H": 0.06, "Br": -0.55}, "charges_of_unlike_sites_e": {"C1": -0.02, "C2": 1.06, "C3": 0.43, "C4": 0.36, "C5": 0.36, "H1": 0.04, "H2": 0.01, "H3": 0.13, "H4": 0.01, "H5": 0.08, "H6": 0.05, "H7": 0.12, "H8": 0.06}, "mean_basin_volumes_Å3": {"Ag": 21.5, "C": 9.4, "N": 12.3, "H": 6.7, "Br": 36.6}}, "structure": {"cell": {"a": 14.94, "b": 13.877, "c": 7.617, "beta": 109.16}, "sites": [["Ag", "8f", 0.0502, 0.0763, 0.1184], ["C", "8f", 0.0883, 0.4118, 0.5886], ["C", "8f", 0.1122, 0.233, 0.8749], ["C", "8f", 0.1433, 0.2938, 0.1491], ["C", "8f", 0.175, 0.3596, 0.7143], ["C", "8f", 0.1776, 0.357, 0.0488], ["N", "8f", 0.1026, 0.2165, 0.0388], ["N", "8f", 0.157, 0.3173, 0.8749], ["H", "8f", 0.028, 0.3628, 0.539], ["H", "8f", 0.0685, 0.4718, 0.6609], ["H", "8f", 0.0907, 0.1856, 0.7558], ["H", "8f", 0.1033, 0.4409, 0.468], ["H", "8f", 0.1464, 0.2979, 0.2923], ["H", "8f", 0.196, 0.301, 0.6405], ["H", "8f", 0.2167, 0.4234, 0.0853], ["H", "8f", 0.2356, 0.4078, 0.7667], ["Br", "8f", 0.1442, 0.0681, 0.4984]], "relaxed_in": "r²SCAN+rVV10", "starting_structure": "a measured one from the Crystallography Open Database"}, "ground_state": {"method": "r²SCAN+rVV10", "program": "our DFT code", "energy_above_hull_meV_per_atom": 186, "magnetic_order": "none"}, "run_times": {"this_property": ["Our DFT code, r²SCAN+rVV10 single point with Bader charges (68 atoms, 60 k-points): 46 s on 16 vCPUs (AMD EPYC)."]}}